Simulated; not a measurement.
{"formula": "AgAl2OCl5", "space_group": "Pbca", "property": "refractive index and optical absorption", "method": {"name": "r²SCAN by independent particles, moved to HSE06's gap, without excitons, local fields, phonons or spin–orbit coupling", "program": "dft", "known_error": "In our tests on 54 crystals with direct gaps over 1.2 eV, it missed the refractive index measured below the gap by 3% on average, while Abbe numbers were about a quarter too high, and absorption near the edge was often only half the measured."}, "notes": ["The remaining notes are on the crystal's structure and ground state.", "r²SCAN puts Cu's and Ag's filled d levels too high, so such a compound's gap is typically 1 to 2 eV too narrow, and can close."], "values": {"refractive_index_at_long_wavelengths": 1.64, "electronic_permittivity": 2.69, "refractive_index_at_589_nm": 1.66, "refractive_index_at_589_nm_by_polarisation": {"along a": 1.65, "along b": 1.67, "along c": 1.66}, "birefringence_at_long_wavelengths": 0.013, "birefringence_at_589_nm": 0.014, "abbe_number": 48, "onset_of_direct_absorption_at_1_per_μm_eV": 5.67, "onset_above_band_gap_eV": 0.69, "onset_of_direct_absorption_at_10_per_μm_eV": 6.72, "direct_absorption_at_589_nm_per_μm": 0, "efficiency_of_an_ideal_solar_cell_0.5_μm_thick_by_direct_absorption_percent": 0.0}, "structure": {"cell": {"a": 11.295, "b": 12.349, "c": 13.056}, "sites": [["Ag", "8c", 0.0203, 0.154, 0.1938], ["Al", "8c", 0.0156, 0.6056, 0.0011], ["Al", "8c", 0.2085, 0.0401, 0.6368], ["O", "8c", 0.0882, 0.0111, 0.5544], ["Cl", "8c", 0.0568, 0.2116, 0.3869], ["Cl", "8c", 0.1178, 0.6883, 0.8893], ["Cl", "8c", 0.1295, 0.0181, 0.0711], ["Cl", "8c", 0.1781, 0.5327, 0.2834], ["Cl", "8c", 0.2164, 0.2131, 0.6454]], "relaxed_in": "r²SCAN", "starting_structure": "a measured one from the Crystallography Open Database"}, "ground_state": {"method": "r²SCAN", "program": "dft", "energy_above_hull_meV_per_atom": 4, "magnetic_order": "none"}, "notes_on_the_results": {"notes": ["Every transition is moved up by 1.00 eV, which makes the least direct gap 4.98 eV, as in HSE06. That is also its band gap.", "The transition across r²SCAN's least direct gap, at Γ, is forbidden or nearly so: its Kane energy 2|p|²/m is under 0.01 eV. The first transition at that point whose mean Kane energy is 1 eV or more lies 1.72 eV higher.", "Direct absorption that is under 1 per μm, but can still matter in a thick piece, begins at the least direct gap of 4.98 eV.", "Some polarisation reaches 1 per μm at 5.61 eV, and at 5.71 eV all of them do, a spread of 0.10 eV. By axis, it is first reached at 5.65 eV along a, 5.61 eV along b and 5.71 eV along c.", "Up to 12 eV, the mean ε₂, smoothed by 0.1 eV, has peaks of 0.86 at 6.8 eV, 1.8 at 7.9 eV and 3.8 at 11.0 eV.", "The onsets share the error of HSE06's gap. In our tests on crystals other than halides to which it gave 4 to 6 eV, HSE06 missed 14 measured band gaps by 0.4 eV on average, nearly always too narrow, and 28 edges of absorption by as much, either way."]}, "run_times": {"this_property": ["HSE06 single point with band energies (72 atoms, 2 k-points, bands at 6 k-points): 1.8 min on 32 vCPUs (Intel Xeon).", "r²SCAN single point with independent-particle optics (72 atoms, 3×3×3 k-mesh, 592 bands, k·p interpolation between the k-points): 3.6 min on 16 vCPUs (Intel Xeon).", "r²SCAN single point with independent-particle optics (72 atoms, 3×3×3 k-mesh, 1 k-point for the optics, 163 empty bands): 2.5 min on 16 vCPUs (Intel Xeon).", "Together these used 2.6 vCPU-hours."]}}